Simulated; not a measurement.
{"formula": "BaAg2InGe", "space_group": "Imm2", "property": "electric field gradients and quadrupole couplings", "method": {"name": "r²SCAN", "program": "dft", "known_error": "In our tests on 74 crystals, 83 quadrupole couplings of various elements lay typically 10% from the measured ones, and within 25% four times in five, though small ones can be far off."}, "notes": ["The gradients are for atoms at rest. Vzz is the tensor's principal value of largest size. A coupling is the size of eQVzz/h, for the isotope's tabulated quadrupole moment Q (Stone, IAEA, INDC(NDS)-0833, 2021). A site's number counts its element's sites in the structure's order.", "Spin–orbit coupling is left out, which can move the gradients at and beside In. In our tests it moved some heavy elements' by next to nothing, and Bi's in Bi₂Se₃ by over half."], "caution": "Some of these results are doubtful; see the notes after them.", "values": {"sites": {"Ba": {"Vzz_1e21_V_per_m2": -5.22, "asymmetry": 0.47, "isotope": "137Ba", "quadrupole_coupling_size_MHz": 29.8, "highest_NQR_line_MHz": 15.5}, "Ag1": {"Vzz_1e21_V_per_m2": 9.93, "asymmetry": 0.51}, "Ag2": {"Vzz_1e21_V_per_m2": -6.67, "asymmetry": 0.11}, "In": {"Vzz_1e21_V_per_m2": -6.1, "asymmetry": 0.37, "Vzz_axis": "along c", "isotope": "115In", "quadrupole_coupling_size_MHz": 114, "highest_NQR_line_MHz": 18.8}, "Ge": {"Vzz_1e21_V_per_m2": 3.96, "asymmetry": 0.38, "isotope": "73Ge", "quadrupole_coupling_size_MHz": 18.8, "highest_NQR_line_MHz": 3.09}}}, "structure": {"cell": {"a": 4.501, "b": 4.681, "c": 11.822}, "sites": [["Ba", "2a", 0, 0, 0], ["Ag", "2a", 0, 0, 0.3852], ["Ag", "2b", 0, 0.5, 0.7274], ["In", "2b", 0, 0.5, 0.2508], ["Ge", "2a", 0, 0, 0.6108]], "relaxed_in": "r²SCAN", "starting_structure": "a calculated one from the Alexandria database"}, "ground_state": {"method": "r²SCAN", "program": "dft", "energy_above_hull_meV_per_atom": 24, "magnetic_order": "none"}, "notes_on_the_results": {"notes": ["By Löwdin's projections, In's p orbital along the axis of Vzz holds 0.78 electrons, and the two across it 0.74 each on average. These counts move charge from anions to cations, so they compare only between sites with like neighbours, and to about 0.03 electron. In our tests an imbalance of under 0.2 electron followed the gradient poorly.", "At Ba, Ag1, Ag2 and Ge, a coarser mesh of k-points may change the gradient by up to a quarter, or by 0.04 × 10²¹ V/m² where it is small."]}, "run_times": {"this_property": ["r²SCAN single point with electric field gradients (5 atoms, 3,240 k-points): 25 s on 16 vCPUs (AMD EPYC).", "r²SCAN single point with electric field gradients (5 atoms, 1,600 k-points): 65 s on 4 vCPUs (AMD EPYC).", "r²SCAN single point (5 atoms, 864 k-points): 57 s on 4 vCPUs (AMD EPYC).", "Together these used 15 vCPU-minutes."]}}